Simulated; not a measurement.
{"property": "XPS core-level shifts at a defect", "host": "quartz-type GeO₂", "formula": "GeO2", "space_group": "P3_121", "defect": "F on a site of O next to a vacancy of Ge", "symbol": "F_O–v_Ge(-3)", "charge": -3, "series": ["Core-level shifts of F in quartz-type GeO₂", "Core-level shifts of the host's atoms around a guest on a site of O next to a vacancy of Ge in quartz-type GeO₂"], "method": "Every value is calculated by DFT, and not measured, in the plane-wave PAW program VASP 6.6.1. The cell has 126 sites, on a lattice from r²SCAN in our DFT code, with one mean-value k-point, a cutoff of 410 eV, a finer grid for the density than usual and the PAW files F, Ge_d_GW and O. The start is the lowest state of this charge in an earlier search of many sites, shapes and spins, in r²SCAN and HSE06. Its relaxation is in the meta-GGA r²SCAN, as a closed shell. That state's bonds, charges and core levels are used to choose at most three atoms, within 5.5 Å of the defect. On that structure, r²SCAN, the screened hybrid HSE06 and the GGA PBEsol give each one's binding energy as the difference of two total energies (ΔSCF), without and with a whole core hole. Its electron leaves the cell, the valence electrons relax, and the atoms and the other core electrons are held. The hole has no spin, and there is no spin–orbit coupling. Such an energy holds a constant of the PAW file, so only its shift is given, from a reference in the same supercell. Our own code aligns each cell with the perfect one by its far atoms' core levels, and takes out the potential of a charged defect's images, as Kumagai and Oba's point charges (Phys. Rev. B 89, 195205) in the crystal's calculated static permittivity. Bader charges are from critic2, with the smooth valence density summed in the whole density's basins, so they can differ from all-electron ones. The warm-ups start from neutral atoms' density, which in a charged cell draws a harmless warning from VASP's mixer (BRMIX).", "definitions": "A positive shift is to a higher binding energy. It's that between two peaks of one sample, with one Fermi level, in the limit of few defects. A defect that moves the Fermi level also moves all the peaks together, which isn't counted. A charged defect's own potential is counted, with no screening by free carriers or by a nearby defect of the other sign. The initial-state part is from the Kohn–Sham core level in the ground state, and the screening part is the rest, which is negative where the electrons screen the hole better than at the reference. The final state is the one that an SCF with a closed shell reached, and there are no satellites, widths or intensities. Few atoms lie beside a dilute defect, so a shift doesn't show that its peak could be seen. A small v is a vacancy.", "lab_check": "This method missed its lab check, whose mark was a mean miss of 25%. On 36 shifts of a host's atom with one or two known bonds changed, r²SCAN's mean miss was 0.63 eV, or 56% of the measured shifts' mean size (59% in HSE06 and 52% in PBEsol). Of the 34 that were measured at 0.3 eV or more, it gave 33 the right sign and 1 almost no shift, but it gave the smaller shift of Si–H in silicon the wrong sign. All are lines of O, C, Si, Ge or As, so no metal's line was checked, and none was measured at a lone defect in a bulk crystal. They are of the same bond at a surface, at an interface or in a film, where its strain, screening and charge differ. Our shift was too large in 13 of the 14 where our defect was charged (mostly O–H), and too small in 15 of the 22 where it was neutral. On 6 shifts between two forms of a guest, mostly in heavily doped or implanted samples, r²SCAN's mean miss was 2.55 eV (89%), with every sign right. Most of that miss is from two shifts in SiO₂ between forms of opposite charge, which it made about 2.5 times too large.", "known_error": "In our tests in r²SCAN, a cell about twice as large moved 35 shifts at 16 charged defects by a mean 0.02 eV (1.5% of their mean size) and at most 0.08, and 12 shifts at 6 neutral ones by a mean 0.04 eV (6%) and at most 0.15, at a deep defect in silicon. A cutoff of 600 eV with harder PAW files for the light elements moved 20 shifts by a mean 0.01 eV (0.7%). Like atoms' core levels in the perfect cells differ by up to 0.04 eV, and mostly by under 0.01, so a shift of under 0.1 eV means little. Searching 61 defects again, with three times the random moves, found a lower state at 7 of their 183 stable charges (4%).", "notes": ["In r²SCAN the core levels of the atoms far from F_O–v_Ge(-3) scatter by 0.18 eV, so its alignment is less sure, and any error in that moves all its shifts alike."], "lines": [{"line": "F 1s", "atom": "F3", "which": "the defect's own F", "neighbours_in_r²SCAN": "1 Ge at 1.72 Å", "Bader_charge_in_r²SCAN_e": -0.71, "against": "the line of F_O(+1) in the same crystal", "shift_eV": {"r²SCAN": -3.93, "HSE06": -3.96, "PBEsol": -3.78}, "agreement_between_methods": "The three methods agree on the sign. They span 0.18 eV, or 5% of their mean size.", "parts_in_r²SCAN_eV": {"initial_state": -4.25, "screening": 0.32}, "alignment_and_images_included_in_r²SCAN_eV": -2.1, "reference_sites_in_r²SCAN": [{"neighbours": "2 Ge at 1.88 to 1.92 Å", "Bader_charge_e": -0.74}]}, {"line": "Ge 2p", "atom": "Ge4", "which": "the Ge whose bonds the defect changes most, or one of several such, which is on or near a site of its own, 1.7 Å from the nearest part of the defect", "neighbours_in_r²SCAN": "1 F at 1.72 Å and 3 O at 1.74 to 1.75 Å", "Bader_charge_in_r²SCAN_e": 2.56, "against": "the line of Ge in the perfect crystal", "shift_eV": {"r²SCAN": -0.87, "HSE06": -0.85, "PBEsol": -0.89}, "agreement_between_methods": "The three methods agree on the sign. They span 0.04 eV, or 5% of their mean size.", "parts_in_r²SCAN_eV": {"initial_state": -1.04, "screening": 0.17}, "alignment_and_images_included_in_r²SCAN_eV": -1.48, "reference_sites_in_r²SCAN": [{"neighbours": "4 O at 1.75 to 1.76 Å", "Bader_charge_e": 2.52}]}, {"line": "O 1s", "atom": "O1", "which": "of the O at and around the defect, the one with the largest initial-state shift, which is part of the defect itself, on no site of O's own or sharing one", "neighbours_in_r²SCAN": "2 Ge at 1.75 to 1.90 Å", "Bader_charge_in_r²SCAN_e": -1.23, "against": "the line of O in the perfect crystal", "shift_eV": {"r²SCAN": -2.9, "HSE06": -2.93, "PBEsol": -2.84}, "agreement_between_methods": "The three methods agree on the sign. They span 0.09 eV, or 3% of their mean size.", "parts_in_r²SCAN_eV": {"initial_state": -2.67, "screening": -0.23}, "alignment_and_images_included_in_r²SCAN_eV": -1.54, "reference_sites_in_r²SCAN": [{"neighbours": "2 Ge at 1.75 to 1.76 Å", "Bader_charge_e": -1.26}]}], "structure_in_r²SCAN": {"shape": "One O lies between the sites, with 2 Ge at 1.75 to 1.90 Å. One O lies between the sites, with 2 Ge at 1.74 to 1.92 Å. One F lies on a 2-fold site of O, with 1 Ge at 1.72 Å. A 2-fold site of O is empty, 1.25 Å from the O, 3.80 Å from the O and 2.89 Å from the F. A 4-fold site of Ge is empty, 2.92 Å from the O, 2.84 Å from the O and 1.75 Å from the F. A 2-fold site of O is empty, 3.84 Å from the O, 1.17 Å from the O and 2.79 Å from the F. Of the host's other atoms, these have drawn together: Ge–O from 3.42 to 1.98 Å.", "largest_force_eV_per_Å": 0.03, "nearest_and_most_shifted_atoms": {"columns": "atom, x, y and z (Å from the defect's middle), Bader charge (e), and initial-state shift (eV; F 1s, Ge 2p and O 1s) from its own site in the perfect crystal, or for one of the defect's own atoms from its reference", "rows": ["O1 2.461 -0.348 -0.589 -1.23 -2.67", "O2 -1.681 1.940 0.137 -1.23 -2.65", "F3 -0.536 -1.631 1.157 -0.71 -4.25", "Ge4 0.453 -2.948 1.658 +2.56 -1.04", "Ge5 -2.250 1.624 1.754 +2.43 -1.78", "Ge6 2.422 -1.120 -2.163 +2.43 -2.00", "Ge7 4.332 -0.581 -0.348 +2.50 -1.91", "Ge8 -2.783 3.497 -0.100 +2.49 -1.91", "O9 -0.979 -1.753 -2.186 -1.23 -2.55", "O10 4.156 -1.472 -1.988 -1.27 -2.30", "O11 -3.405 2.967 1.584 -1.27 -2.13", "O12 4.320 0.992 0.585 -1.23 -2.02", "O13 -1.367 4.283 -0.925 -1.24 -1.96", "O14 -0.666 -4.201 2.146 -1.26 -1.08", "O15 1.466 -3.346 0.300 -1.25 -1.19", "O16 -3.778 2.929 -1.464 -1.28 -1.96", "O17 1.219 -3.169 -5.086 -1.26 -2.20"]}, "references": {"F_O(+1)": "One F lies on a 2-fold site of O, with 2 Ge at 1.88 to 1.92 Å."}, "primitive_cell_Å": ["4.9873 0.0000 0.0000", "-2.4936 4.3191 0.0000", "0.0000 0.0000 5.6746"], "supercell_matrix": [[0, 1, -2], [2, -1, 0], [-3, -2, 0]], "nearest_image_Å": 12.4}, "run_times": ["r²SCAN relaxation in VASP, with core levels and a triplet's single point, 2 runs (125 to 126 atoms): 1,260 to 1,931 s each on 16 vCPUs (AMD EPYC).", "r²SCAN relaxation of the perfect cell in VASP, with core levels (126 atoms): 855 s on 16 vCPUs (AMD EPYC).", "r²SCAN single point in VASP, and its Bader charges in critic2, 3 runs (125 to 126 atoms): 272 to 512 s each on 16 vCPUs (AMD EPYC).", "r²SCAN single points without a core hole and with each, in VASP, from a semilocal warm-up, 4 runs (125 to 126 atoms): 389 to 827 s each on 16 vCPUs (AMD EPYC, Intel Xeon).", "HSE06 single point without a core hole, in VASP, from a semilocal warm-up, 3 runs (125 to 126 atoms): 1,319 to 1,516 s each on 16 vCPUs (AMD EPYC).", "HSE06 single point with a core hole, in VASP, from a semilocal warm-up, 6 runs (125 to 126 atoms): 955 to 1,854 s each on 16 vCPUs (AMD EPYC, Intel Xeon).", "PBEsol single points without a core hole and with each, in VASP, from a semilocal warm-up, 4 runs (125 to 126 atoms): 196 to 564 s each on 16 vCPUs (AMD EPYC).", "PBEsol single point without a core hole, in VASP, from a semilocal warm-up (126 atoms): 123 s on 16 vCPUs (AMD EPYC)."]}